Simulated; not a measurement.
{"formula": "KTlZnF6", "space_group": "P-31c", "property": "relaxed structure and formation energy", "method": {"name": "r²SCAN", "program": "our DFT code", "known_error": "On oxides and halides in our tests, it missed measured formation enthalpies by 0.07 eV per atom and volumes by 1% on average. Its competing phases and elements may have used any of our builds. Put on one zero, their energies agreed within 0.13 meV per atom in nine of ten, but about one magnetic run in fifty ended in another state."}, "notes": ["A learned potential took the relaxation's first steps, and DFT finished it. No distortion of lower symmetry was looked for, except any that an order of spins or orbitals brings, so the crystal may be unstable against one.", "The values with spin–orbit coupling rest on a further run, with no atom moved. All the others leave it out. In our tests on six compounds, our DFT code and VASP differed by 0.01 eV per atom on average in the coupling's effect on the formation energy.", "The hull is built from a list of measured and predicted phases of these elements, in the same method. Most of those were relaxed by a learned potential and then loosely by DFT, which in a few left the potential's cell as it was.", "Without spin–orbit coupling, which lowers free atoms of Tl, Pb, Bi and Po, the cohesive energy is too high.", "The formation energy is relative to bcc K, hcp Tl, hcp Zn and F₂ molecules.", "Our list of phases has no other structure of this formula, so none was compared.", "The gap of a halide in r²SCAN is typically 25 to 35% too narrow, by our tests."], "structure": {"cell": {"a": 5.63, "c": 11.125}, "sites": [["K", "2b", 0, 0, 0], ["Tl", "2c", "1/3", "2/3", 0.25], ["Zn", "2d", "2/3", "1/3", 0.25], ["F", "12i", 0.0187, 0.3818, 0.6483]], "relaxed_in": "r²SCAN", "before_relaxation": {"source": "a calculated one from the Alexandria database", "space_group": "P-31c", "cell": {"a": 5.746, "c": 11.128}, "sites": [["K", "2b", 0, 0, 0], ["Tl", "2c", "1/3", "2/3", 0.25], ["Zn", "2d", "2/3", "1/3", 0.25], ["F", "12i", 0.0171, 0.383, 0.6469]]}}, "values": {"formation_energy_eV_per_atom": -2.443, "energy_above_hull_meV_per_atom": 37, "cohesive_energy_eV_per_atom": 3.52, "band_gap_eV": 3.48, "gap_is_direct": false, "least_direct_gap_eV": 3.53, "density_g_per_cm3": 4.6, "volume_Å3_per_atom": 16.96, "magnetic_order": "none", "formation_energy_with_spin_orbit_eV_per_atom": -2.429, "band_gap_with_spin_orbit_eV": 3.49, "least_direct_gap_with_spin_orbit_eV": 3.52, "dimensions_of_bonding": 3, "is_polar": false, "nearest_neighbours_Å": {"Zn–F": 2.04, "Tl–F": 2.18, "K–F": 2.67}, "neighbours": {"K": "6 F at 2.67 Å [KF₆ octahedron, angles 86 to 94°]", "Tl": "6 F at 2.18 Å [TlF₆ octahedron, angles 76 to 95°]", "Zn": "6 F at 2.04 Å [ZnF₆ octahedron, angles 82 to 94°]", "F": "1 Zn at 2.04 Å, 1 Tl at 2.18 Å (Zn–F–Tl 101°) and 1 K at 2.67 Å"}, "shortest_distances_of_other_pairs_Å": {"Tl–Zn": 3.25}, "lowest_mixture_of_other_formulas": [{"formula": "KTl2F7", "space_group": "C2/m", "share_of_atoms": 0.556, "formation_energy_eV_per_atom": -2.268, "structure_is_by_analogy": true}, {"formula": "KZnF3", "space_group": "Pm-3m", "share_of_atoms": 0.278, "formation_energy_eV_per_atom": -2.836, "structure_is_from": "the Materials Project"}, {"formula": "ZnF2", "space_group": "P4_2/mnm", "share_of_atoms": 0.167, "formation_energy_eV_per_atom": -2.591, "structure_is_from": "the Materials Project"}], "energy_above_that_mixture_meV_per_atom": 37}, "notes_on_the_results": {"notes": ["Through its 6 F, Tl shares edges with 3 Zn. Through its 6 F, Zn shares edges with 3 Tl. That count leaves out K.", "No moments survive from a start with parallel spins.", "The band gap is indirect, from a point near k = (0.66, −0.33, 0.38) to Γ. The least direct gap lies at Γ. Here k is in the reciprocal axes of the conventional cell."]}, "run_times": {"relaxation_and_ground_state": ["The learned potential PET-MAD, first guess at the structure, which DFT may not use (18 atoms): 13 s on 4 vCPUs (AMD EPYC).", "Our DFT code, r²SCAN single point, 3 runs (18 atoms): from 10 s (32 k-points) to 25 s (32 k-points, spin-polarised) on 4 vCPUs (Intel Xeon), summing to 56 s.", "Our DFT code, r²SCAN relaxation (18 atoms, 32 k-points, 6 steps): 25 s on 4 vCPUs (Intel Xeon).", "Our DFT code, r²SCAN single point with band energies, 3 runs (18 atoms, 32 k-points): from 18 s (bands at 15 k-points) to 28 s (bands at 36 k-points) on 4 vCPUs (Intel Xeon), summing to 68 s.", "Our DFT code, r²SCAN+SOC single point with band energies (18 atoms, 32 k-points, bands at 10 k-points): 6 s on 16 vCPUs (AMD EPYC).", "Together these used 12 vCPU-minutes."]}}